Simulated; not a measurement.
{"formula": "Rb4BaMn3F12", "space_group": "Im-3m", "property": "orbital make-up of the electronic states", "method": {"name": "r²SCAN+U (U = 1.7 eV on Mn), with Löwdin's projections of the states", "program": "our DFT code", "known_error": "In our tests on eleven compounds of Cr to Ni, VASP's U, which acts on other orbitals than our DFT code's, gave the d states 1 to 9 points more of the valence edge, in one made the lowest empty state another band's, and moved the d states' centre up by up to 0.4 eV and the anion's p down by up to 0.6 in the five where those were compared, while another choice of orbitals often changes a share by 10 to 60% of itself."}, "notes": ["Our DFT code projects the states on free atoms' orbitals, made orthogonal by Löwdin's method, and our own script averages over energy, so counts and shares are approximate.", "A shell's centre is the mean energy of the middle 80% of its filled states, over all its element's atoms, and its marks are the means around their 10% and 90% points. Its count includes its share of the bonds, so a formally empty shell has one too.", "What a shell has below the lowest energy that is counted, as in the 2s bands of N, O and F, is left out, so its count can be short.", "Energies are from the valence-band top, and states are counted down to −12 eV, or −17 for Rb 4p and Ba 5p. A shell may have gaps between its marks, so its centre is a mean and needn't be a level. Weight in a distant band can pull a mark far out, and the centre too.", "The U lowers the filled states of the shell that it acts on and raises the empty ones, so these figures depend on its size.", "The shares of the highest filled and the lowest empty state are means over any states that are degenerate with them. Those within 0.3 eV can differ, since a flatter band nearby can outweigh that state.", "The empty d shell of Ba is projected on for the shares, and not for the counts.", "The d shell of Ba is wide enough to take in part of the neighbours' states, so its weight in the filled states can be too high.", "These states are calculated without spin–orbit coupling, which would split Ba 5p and Rb 4p.", "The remaining notes are on the crystal's structure and ground state.", "In our tests on five chlorides and bromides, the gap in r²SCAN with a U was up to 1.5 eV too narrow. We have tested no fluoride, whose gap may be several eV too narrow.", "r²SCAN+U can choose the wrong magnetic order, or give one to a crystal that really has none."], "caution": "Some of these results are doubtful; see the notes after them.", "values": {"filled_shells": {"Rb 4p": {"electrons_per_atom": 6.0, "centre_eV": -10.37, "lower_mark_eV": -10.5, "upper_mark_eV": -10.3}, "Ba 5p": {"electrons_per_atom": 5.9, "centre_eV": -11.44, "lower_mark_eV": -11.6, "upper_mark_eV": -7.4}, "Mn 3d": {"electrons_per_atom": 5.1, "centre_eV": -1.99, "lower_mark_eV": -5.0, "upper_mark_eV": -0.3}, "F 2p": {"electrons_per_atom": 5.8, "centre_eV": -4.15, "lower_mark_eV": -5.3, "upper_mark_eV": -2.9}}, "shares_within_0.3_eV_of_the_valence_band_top_percent": {"Mn 3d": 69, "F 2p": 27, "the rest": 4}, "shares_within_0.3_eV_of_the_conduction_band_bottom_percent": {"F 2p": 2, "Mn 3d": 2, "the rest": 97}, "shares_of_the_highest_filled_state_percent": {"Mn 3d": 66, "F 2p": 30, "the rest": 4}, "shares_of_the_lowest_empty_state_percent": {"Mn 3d": 2, "F 2p": 1, "the rest": 98}}, "structure": {"cell": {"a": 8.891}, "sites": [["Rb", "8c", 0.25, 0.25, 0.25], ["Ba", "2a", 0, 0, 0], ["Mn", "6b", 0, 0.5, 0.5], ["F", "12d", 0.25, 0, 0.5], ["F", "12e", 0.2748, 0, 0]], "relaxed_in": "r²SCAN+U (U = 1.7 eV on Mn)", "starting_structure": "a guess, made by putting other elements into a known structure and scaling its cell"}, "ground_state": {"method": "r²SCAN+U", "program": "our DFT code", "energy_above_hull_meV_per_atom": 77, "magnetic_order": "antiferromagnetic"}, "notes_on_the_results": {"notes": ["The highest energy at which Rb 4p holds most of the states is −10.19 eV, and the next band begins 3.90 eV above that. The highest energy at which Ba 5p holds most of the states is −11.49 eV, and the next band begins 0.90 eV above that.", "The rest of the states lies in shells that aren't named, such as most elements' outer s, or in no orbital, as between the atoms. At the conduction-band bottom it is so large that the named shells are a poor description. Most metals' empty p shells aren't projected on, so their neighbours' counts and shares take in part of that weight."]}, "run_times": {"this_property": ["Our DFT code, r²SCAN+U single point with density of states, 2 runs (40 atoms, 3×3×3 k-mesh, 7×7×7 k-mesh for the density of states, spin-polarised): 31 to 97 s each on 16 vCPUs.", "Of these, the runs added for the analysis of the shells (methods run: r²SCAN+U) used 8.3 vCPU-minutes.", "Of these, the runs added for the analysis of the band edges (methods run: r²SCAN+U) used 26 vCPU-minutes.", "A calculation may also rest on runs that weren't added for it."]}}